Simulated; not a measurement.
{"property": "binding of a point defect to a dislocation", "host": "BP", "host_structure": "zinc-blende", "dislocation": "30° Shockley partial", "burgers_vector": "1/6⟨112⟩, 1.85 Å long", "line": "⟨110⟩", "glide_plane": "{111}", "core": "B core", "form": "glide set, with its core atoms paired along the line", "defect": "In in place of P", "series": ["Substitutes for P, and its vacancy, at the 30° Shockley partial (B core) in BP, by defect", "In in place of P at the dislocations of BP, by dislocation"], "definition": "The defect's energy in the perfect crystal less that at its best place found at the core, each over the same cell without it, so that a positive value means attraction. The defect is defined by the atoms added and removed, and may take any shape. The main value has the Fermi level at the middle of each method's own gap, and on each side the charge that HSE06 makes stable there, among those found. The cores' own bands keep their filling.", "cell": "A periodic cell of 576 atoms, 12.8 Å long along the line, has two straight dislocations of opposite sign, joined by a ribbon of intrinsic stacking fault. Each lies 15 Å from the nearest other, and the cell was strained to cancel its mean stress, except along the line. The two cores are chemically unlike, and can carry opposite charges, which shifts each one's electrostatic potential. One dislocation takes the defect.", "method": "Plane-wave PAW DFT in our DFT code, at 0 K, with no vibrations or spin–orbit coupling. Every run has a cutoff of 330 eV (the middle of its fade, and below the program's default for many elements) and Gaussian smearing of 0.01 eV. r²SCAN relaxed the structures, at its own lattice. The values in HSE06 and a dielectric-dependent r²SCAN hybrid (11.4% exact exchange, which is 1/ε∞ in r²SCAN) are single points on those. Each supercell's energy follows our DFT code's search for lower electronic states, magnetic ones included. The reference is a perfect supercell of 576 atoms with the same length along the line. Forces are under 0.02 eV/Å, at the k-point (¼, ¼, ¼). Charged cells have Kumagai and Oba's correction, with r²SCAN's static permittivity (a mean of 8.8), and the two cells are aligned by the potential at the atoms farthest from the cores. A charge counts only where our own test finds its carriers bound to the defect, and not spread through the cell or along a core. A carrier that only a hybrid's own relaxation would trap is missed.", "search": "At the core the learned potential PET-MAD made 68 relaxations, from unlike sites and from random leaps. At each charge of the main search another learned potential relaxed 48 starts. DFT relaxed 26 structures: the lowest of those and some sites picked for their strain or bonding, and at other charges its own lowest and some with a bond opened, and some for their likeness to the crystal's best. The perfect crystal was searched likewise, with 7 in DFT.", "known_errors": "This kind of calculation missed its small check against measurements. In Si, r²SCAN binds neutral O 44% and neutral B 90% more strongly than measured, and neutral Au 53% more weakly, though measurements average over sites. A weaker check of sites, mostly against images of nitride alloys, passed with 9 of 10: in eight cases in GaN, AlN and diamond (four from one experiment) r²SCAN puts the solute on the observed side of the core, as its size alone would, and in GaN it picks the dislocation that gathers more Al, but not the one that gathers more Mg. Binding energies in other hosts, and the charge levels, are unchecked. In 15 repeats, a cell with 1.8 times the atoms changed r²SCAN's binding by 0.025 eV (3%) on average, and by up to 0.08 eV (20%) for a charged dopant in GaAs. In 5, a longer line changed it by 0.016 eV (1%) on average. In 29 random cases, two searches from different seeds, one twice as wide and neither with exchanges of atoms, gave main values within 0.05 eV in 25. For a vacancy and an interstitial in SiC they differed by 0.6 and 0.7 eV (19 and 66%). In 6 cases the energy at some charge differed by over 0.1 eV, so the other charges and the levels are less sure. On 67 bindings in 14 semiconductors, r²SCAN in VASP differed by 0.024 eV (2%) on average, and at most by 0.18 eV (43%), for Cu in InP. That leaves out five in which VASP ended in another spin state, and those in which it gave no value. In 58 tests of r²SCAN, PBEsol and RPBE on small cells, these settings gave forces within 0.5% of those at 600 eV with the default cores.", "charge": {"at_the_core": 0, "in_the_perfect_crystal": -1}, "binding_energy_eV": {"r²SCAN": 1.42, "HSE06": 1.46, "dielectric-dependent r²SCAN hybrid": 1.41}, "by_charge": {"+2": {"r²SCAN at the core": "4 B at 2.25–2.34 Å, 0.0 μB, but not stable while the clean core is neutral, so the core itself may hold these carriers", "r²SCAN in the perfect crystal": "leaves holes in a band"}, "+1": {"r²SCAN at the core": "4 B at 2.23–2.33 Å, 1.0 μB", "r²SCAN in the perfect crystal": "4 B at 2.24–2.25 Å, 3.0 μB", "binding_eV": {"r²SCAN": 1.53, "HSE06": 1.65}}, "0": {"r²SCAN at the core": "4 B at 2.20–2.32 Å, 0.0 μB", "r²SCAN in the perfect crystal": "4 B at 2.18–2.28 Å, 2.0 μB", "binding_eV": {"r²SCAN": 1.51, "HSE06": 1.58}}, "−1": {"r²SCAN at the core": "4 B at 2.21–2.31 Å, 1.0 μB", "r²SCAN in the perfect crystal": "4 B at 2.18–2.30 Å, 1.0 μB", "binding_eV": {"r²SCAN": 0.96, "HSE06": 0.96}}, "−2": {"r²SCAN at the core": "4 B at 2.20–2.23 Å, 0.0 μB, but not stable while the clean core is neutral, so the core itself may hold these carriers", "r²SCAN in the perfect crystal": "4 B at 2.19–2.20 Å, 0.0 μB"}}, "charge_levels": {"about": "Transitions between the charges that count, in eV above the perfect crystal's valence edge, so with no shallow, hydrogen-like ones. HSE06 has only the charges that r²SCAN makes stable, or nearly so, in or near its gap, at the core or in the crystal. The core's are given only within the window in which the clean core stays neutral, as judged by the clean array's bands and by opening a bond to trap two carriers.", "r²SCAN": {"crystal's_gap": 1.42, "in_the_perfect_crystal": {"+1/0": 0.19, "0/−1": 0.62, "−1/−2": 1.17}, "window": [0.15, 1.15], "at_the_core": {"+1/0": 0.21}, "binding_eV_with_the_Fermi_level_at_the_window's_ends": [1.53, 0.98]}, "HSE06": {"crystal's_gap": 1.96, "in_the_perfect_crystal": {"+1/0": 0.39, "0/−1": 0.86, "−1/−2": 1.46}, "window": [0.16, 1.69], "at_the_core": {"+1/0": 0.45, "0/−1": 1.49}, "binding_eV_with_the_Fermi_level_at_the_window's_ends": [1.65]}}, "by_place": {"about": "r²SCAN's binding at each unlike place that it relaxed, with the charge 0 there and in the perfect crystal.", "columns": ["x from the core's middle (Å)", "y", "the clean site's volume (% over the crystal's)", "nearest atoms", "binding (eV)"], "rows": [[1.6, -0.2, 11.2, "4 B at 2.20–2.32 Å, with 0 μB, for 2 in the crystal", 1.51], [-1.4, -0.2, 10.8, "4 B at 2.20–2.29 Å, with 0 μB, for 2 in the crystal", 1.42], [-0.3, -2.8, 7.2, "4 B at 2.23–2.35 Å, with 0 μB, for 2 in the crystal", 1.1], [-0.3, -2.8, 5.3, "4 B at 2.23–2.35 Å, with 0 μB, for 2 in the crystal", 1.03], [-1.6, -0.3, -0.5, "4 B at 2.20–2.29 Å, with 0 μB, for 2 in the crystal", 0.25], [6.5, 7.6, 0.0, "4 B at 2.17–2.28 Å", 0.03, "between the dislocations"], [-0.8, 5.0, -3.7, "4 B at 2.17–2.54 Å, with 0 μB, for 2 in the crystal", -0.25]]}, "structures_in_r²SCAN": {"about": "Of the main states. Atoms are given in Å from the guest, with z along the line, and at the core y normal to {111}. The crystal's nearest neighbours are 1.96 Å apart. A Löwdin charge depends on its basis, and suits only a comparison of the two places.", "clean_core": {"period_ang": 6.42, "in_6.42_ang_of_line": {"rings_of_3_4_5_or_7_atoms": {"5": 3}, "atoms_without_their_four_usual_neighbours": {"B bonded to 1 B and 3 P": 2}}, "shortest_and_longest_bonds_ang": {"B–P": [1.9, 2.07], "B–B": [1.89, 1.89]}, "least_and_greatest_bond_angle_deg": [88, 128]}, "at_the_core": {"ang_from_the_core's_middle": 1.7, "side": "level with its middle", "clean_site's_Voronoi_volume_percent_over_the_crystal's": 11.2, "clean_site's_neighbours": {"B": 4}, "nearest_atoms": "4 B at 2.20–2.32 Å", "ang_off_its_site": 0.12, "host_atoms_that_moved_over_0.3_bonds": 0, "Lowdin_charge_e": 0.51, "moment_added_to_the_cell_muB": 0.0, "atoms": ["In 0.00 0.00 0.00", "B 1.19 0.71 -1.72", "B -0.21 -2.17 -0.39", "B -1.66 0.89 1.27", "B 1.17 0.82 1.83", "P 0.80 -2.63 1.29", "P -1.53 2.69 0.48", "P 1.20 2.64 -1.42", "P 0.14 0.05 3.25", "P 0.22 0.01 -3.25", "P 2.88 0.00 1.54", "P -3.25 0.01 0.73", "B 0.31 3.33 0.25", "P 2.92 -0.01 -1.68", "P 0.82 -2.69 -1.92", "P -2.07 -2.64 -0.60", "B -0.09 -1.93 2.91", "P 1.21 2.72 1.85", "B -1.56 0.87 3.04"]}, "in_the_perfect_crystal": {"nearest_atoms": "4 B at 2.18–2.30 Å", "ang_off_its_site": 0.06, "host_atoms_that_moved_over_0.3_bonds": 0, "Lowdin_charge_e": 0.44, "moment_added_to_the_cell_muB": 1.0, "guest's_Hirshfeld_moment_muB": 0.16, "charge_correction_eV": 0.1, "atoms": ["In 0.00 0.00 0.00", "B -0.05 -2.18 -0.07", "B 2.04 0.77 -0.07", "B -1.10 0.78 1.73", "B -1.09 0.78 -1.87", "P -0.06 0.04 3.17", "P 2.78 0.04 1.54", "P 0.89 -2.63 1.54", "P 0.90 -2.65 -1.65", "P 2.79 0.04 -1.65", "P -1.89 -2.65 -0.05", "P 1.87 2.66 -0.05", "P -2.84 0.04 1.60", "P -0.98 2.66 1.59", "P -0.03 0.02 -3.26", "P -2.83 0.02 -1.66", "P -0.96 2.67 -1.66"]}}, "run_times": ["r²SCAN relaxation of the host alone in the dipole's cell, with a search for lower electronic states, in our DFT code (576 atoms): 23 s on one H100.", "a search of a defect's sites and shapes, with the learned potential PET-MAD, 2 runs (576 atoms): 237 to 316 s each on 16 vCPUs (AMD EPYC 9755).", "r²SCAN relaxation of the defect in the dipole's cell, with a search for lower electronic states, in our DFT code, 26 runs (576 atoms): 25 to 150 s each on one H100.", "relaxations with a learned potential, and not DFT, 10 runs (576 atoms): 3 to 8 s each on one shared H100.", "HSE06 single point of the defect in the dipole's cell, with a search for lower electronic states, in our DFT code, 5 runs (576 atoms): 34 to 56 s each on one H100.", "HSE06 single point of the host alone in the dipole's cell, with a search for lower electronic states, in our DFT code (576 atoms): 33 s on one H100.", "r²SCAN relaxation of carriers that the clean core traps, in the dipole's cell, with a search for lower electronic states, in our DFT code, 2 runs (576 atoms): 23 to 29 s each on one H100.", "dielectric-dependent r²SCAN hybrid single point of the defect in the dipole's cell, with a search for lower electronic states, in our DFT code (576 atoms): 55 s on one H100.", "dielectric-dependent r²SCAN hybrid single point of the host alone in the dipole's cell, with a search for lower electronic states, in our DFT code (576 atoms): 44 s on one H100.", "r²SCAN relaxation of the host alone in the perfect supercell, with a search for lower electronic states, in our DFT code (576 atoms): 20 s on one H100.", "r²SCAN relaxation of the defect in the perfect supercell, with a search for lower electronic states, in our DFT code, 7 runs (576 atoms): 19 to 195 s each on one H100.", "HSE06 single point of the defect in the perfect supercell, with a search for lower electronic states, in our DFT code, 4 runs (576 atoms): 33 to 57 s each on one H100.", "HSE06 single point of the host alone in the perfect supercell, with a search for lower electronic states, in our DFT code (576 atoms): 32 s on one H100.", "dielectric-dependent r²SCAN hybrid single point of the defect in the perfect supercell, with a search for lower electronic states, in our DFT code (576 atoms): 41 s on one H100.", "dielectric-dependent r²SCAN hybrid single point of the host alone in the perfect supercell, with a search for lower electronic states, in our DFT code (576 atoms): 41 s on one H100."]}